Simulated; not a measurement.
{"formula": "Sc2ZrRh5Si2", "space_group": "P4/mbm", "property": "relaxed structure and formation energy", "method": {"name": "r²SCAN", "program": "dft", "known_error": "On alloys and other crystals with few anions or none in our tests, it missed measured formation enthalpies by 0.05 eV per atom and volumes by 1.5% on average. Its competing phases and elements may have used any of our builds. Put on one zero, their energies agreed within 0.13 meV per atom in nine of ten, but about one magnetic run in fifty ended in another state."}, "notes": ["A learned potential took the relaxation's first steps, and DFT finished it. No distortion of lower symmetry was looked for, except any that an order of spins or orbitals brings, so the crystal may be unstable against one.", "The hull is built from a list of measured and predicted phases of these elements, in the same method. Most of those were relaxed by a learned potential and then loosely by DFT, which in a few left the potential's cell as it was.", "In our tests the cohesive energies of 22 transition metals missed by 0.4 eV per atom on average, and a compound carries its elements' errors in proportion.", "The states at the Fermi level are averaged over about 0.1 eV.", "A label such as Rh1 counts that element's sites, in the structure's order.", "The formation energy is relative to hcp Sc (ferromagnetic in r²SCAN, unlike the real metal; the moments lower that metal by about 40 meV per Sc atom), ω-Zr (lower in r²SCAN than its usual form), fcc Rh and diamond Si.", "Our list of phases has no other structure of this formula, so none was compared."], "values": {"formation_energy_eV_per_atom": -1.052, "energy_above_hull_meV_per_atom": 16, "cohesive_energy_eV_per_atom": 6.08, "band_gap_eV": 0.0, "states_at_fermi_level_per_eV_per_atom": 0.33, "unenhanced_sommerfeld_coefficient_mJ_per_K2_per_mol_of_atoms": 0.78, "density_g_per_cm3": 7.94, "volume_Å3_per_atom": 15.73, "magnetic_order": "none", "dimensions_of_bonding": 3, "is_polar": false, "nearest_neighbours_Å": {"Rh–Si": 2.38, "Sc–Si": 2.71, "Zr–Rh": 2.76}, "neighbours": {"Sc": "3 Si (1 at 2.71 and 2 at 2.85 Å), 10 Rh (2 at 2.90, 4 at 3.02 and 4 at 3.09 Å), 2 Zr at 3.50 Å and 2 Sc at 3.51 Å", "Zr": "8 Rh at 2.76 Å, 4 Sc at 3.50 Å and 2 Zr at 3.51 Å", "Rh1": "4 Si at 2.43 Å, 4 Rh at 2.79 Å and 4 Sc at 2.90 Å", "Rh2": "2 Si at 2.38 Å (95° apart), 2 Zr at 2.76 Å, 4 Rh (1 at 2.79, 1 at 2.88 and 2 at 3.01 Å) and 4 Sc (2 at 3.02 and 2 at 3.09 Å)", "Si": "6 Rh (4 at 2.38 and 2 at 2.43 Å) and 3 Sc (1 at 2.71 and 2 at 2.85 Å)"}, "shortest_distances_of_other_pairs_Å": {"Si–Si": 3.35, "Zr–Si": 3.74}, "lowest_mixture_of_other_formulas": [{"formula": "ScRh4Si2", "space_group": "Pnma", "share_of_atoms": 0.389, "formation_energy_eV_per_atom": -1.029, "structure_is_from": "OQMD"}, {"formula": "ScRh", "space_group": "Pm-3m", "share_of_atoms": 0.289, "formation_energy_eV_per_atom": -1.075, "structure_is_from": "the Materials Project"}, {"formula": "ZrRhSi", "space_group": "Pnma", "share_of_atoms": 0.233, "formation_energy_eV_per_atom": -1.159, "structure_is_by_analogy": true}, {"formula": "Zr2Rh5Si", "space_group": "Pbam", "share_of_atoms": 0.089, "formation_energy_eV_per_atom": -0.973, "structure_is_by_analogy": true}], "energy_above_that_mixture_meV_per_atom": 16}, "structure": {"cell": {"a": 9.461, "c": 3.514}, "sites": [["Sc", "4g", 0.172, 0.672, 0], ["Zr", "2a", 0, 0, 0], ["Rh", "2c", 0, 0.5, 0.5], ["Rh", "8j", 0.0713, 0.2135, 0.5], ["Si", "4g", 0.3749, 0.8749, 0]], "relaxed_in": "r²SCAN", "before_relaxation": {"source": "a calculated one from the Alexandria database", "space_group": "P4/mbm", "cell": {"a": 9.51, "c": 3.547}, "sites": [["Sc", "4g", 0.1724, 0.6724, 0], ["Zr", "2a", 0, 0, 0], ["Rh", "2c", 0, 0.5, 0.5], ["Rh", "8j", 0.0714, 0.2129, 0.5], ["Si", "4g", 0.3757, 0.8757, 0]]}}, "notes_on_the_results": {"notes": ["No lower state came from starting with parallel spins."]}, "run_times": {"relaxation_and_ground_state": ["The learned potential PET-MAD, first guess at the structure, which DFT may not use (20 atoms): 13 s on 4 vCPUs (AMD EPYC).", "r²SCAN single point, 4 runs (20 atoms): from 16 s (108 k-points, light settings) to 39 s (108 k-points, spin-polarised, light settings) on 4 vCPUs (Intel Xeon), summing to 2.0 min.", "r²SCAN single point (20 atoms, 288 k-points): 17 s on 16 vCPUs (Intel Xeon).", "r²SCAN relaxation (20 atoms, 112 k-points, 5 steps): 20 s on 16 vCPUs (Intel Xeon).", "r²SCAN single point with band energies (20 atoms, 144 k-points, bands at 84 k-points): 34 s on 16 vCPUs (Intel Xeon).", "Together these used 28 vCPU-minutes."]}}